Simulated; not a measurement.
{"formula": "La2Ir7", "space_group": "R-3m", "property": "relaxed structure and formation energy", "method": {"name": "r²SCAN", "program": "dft", "known_error": "On alloys and other crystals with few anions or none in our tests, it missed measured formation enthalpies by 0.05 eV per atom and volumes by 1.5% on average. Its competing phases and elements may have used one too. Put on one zero, their energies agreed within 0.13 meV per atom in nine of ten, but about one magnetic run in fifty ended in another state."}, "notes": ["A learned potential took the relaxation's first steps, and DFT finished it. No distortion of lower symmetry was looked for, except any that an order of spins or orbitals brings, so the crystal may be unstable against one.", "The values with spin–orbit coupling rest on a further run, with no atom moved. All the others leave it out.", "The hull is built from a list of measured and predicted phases of these elements, in the same method. Most of those were relaxed by a learned potential and then loosely by DFT, which in a few left the potential's cell as it was.", "In our tests the cohesive energies of 22 transition metals missed by 0.4 eV per atom on average, and a compound carries its elements' errors in proportion.", "The states at the Fermi level are averaged over about 0.1 eV.", "A label such as La1 counts that element's sites, in the structure's order.", "The formation energy is relative to double hcp La and fcc Ir."], "structure": {"cell": {"a": 5.37, "c": 39.526}, "sites": [["La", "6c", 0, 0, 0.3526], ["La", "6c", 0, 0, 0.4497], ["Ir", "3a", 0, 0, 0], ["Ir", "6c", 0, 0, 0.112], ["Ir", "6c", 0, 0, 0.2221], ["Ir", "9d", 0.5, 0, 0.5], ["Ir", "18h", 0.1654, 0.8346, 0.9418]], "relaxed_in": "r²SCAN", "before_relaxation": {"source": "a calculated one from the Materials Project", "space_group": "R-3m", "cell": {"a": 5.429, "c": 39.529}, "sites": [["La", "6c", 0, 0, 0.3525], ["La", "6c", 0, 0, 0.4493], ["Ir", "3a", 0, 0, 0], ["Ir", "6c", 0, 0, 0.112], ["Ir", "6c", 0, 0, 0.222], ["Ir", "9d", 0.5, 0, 0.5], ["Ir", "18h", 0.1653, 0.8347, 0.942]]}}, "values": {"formation_energy_eV_per_atom": -0.501, "energy_above_hull_meV_per_atom": 20, "cohesive_energy_eV_per_atom": 6.92, "band_gap_eV": 0.0, "states_at_fermi_level_per_eV_per_atom": 0.88, "unenhanced_sommerfeld_coefficient_mJ_per_K2_per_mol_of_atoms": 2.06, "density_g_per_cm3": 16.39, "volume_Å3_per_atom": 18.28, "magnetic_order": "none", "formation_energy_with_spin_orbit_eV_per_atom": -0.509, "band_gap_with_spin_orbit_eV": 0.0, "states_at_fermi_level_with_spin_orbit_per_eV_per_atom": 0.97, "dimensions_of_bonding": 3, "is_polar": false, "nearest_neighbours_Å": {"Ir–Ir": 2.61, "La–Ir": 3.09}, "neighbours": {"La1": "12 Ir (6 at 3.09, 3 at 3.19 and 3 at 3.44 Å) and 4 La (3 at 3.45 and 1 at 3.84 Å)", "La2": "18 Ir (6 at 3.11, 6 at 3.34 and 6 at 3.53 Å) and 2 La at 3.84 and 3.98 Å", "Ir1": "6 Ir at 2.77 Å and 6 La at 3.19 Å [icosahedron]", "Ir2 and Ir3": "9 Ir (6 at 2.61 to 2.69 and 3 at 3.10 Å) and 3 La at 3.11 Å", "Ir4": "8 Ir (2 at 2.66, 4 at 2.68 and 2 at 2.69 Å) and 4 La at 3.34 Å [icosahedron]", "Ir5": "7 Ir at 2.61 to 2.77 Å and 5 La (2 at 3.09, 1 at 3.44 and 2 at 3.53 Å) [icosahedron]"}, "lowest_mixture_of_other_formulas": [{"formula": "LaIr2", "space_group": "Fd-3m", "share_of_atoms": 0.667, "formation_energy_eV_per_atom": -0.781, "structure_is_from": "the Materials Project"}, {"formula": "Ir", "share_of_atoms": 0.333}], "energy_above_that_mixture_meV_per_atom": 20}, "notes_on_the_results": {"notes": ["Another structure of this formula, one from the Materials Project in space group P6_3/mmc, is level with the crystal, and has nearly the same volume.", "The relaxed crystal is itself among the listed phases, one from the Materials Project, and the Materials Project or the COD lists a sample in its space group.", "No lower state came from starting with parallel or opposed spins."]}, "run_times": {"relaxation_and_ground_state": ["r²SCAN single point, 16 runs (18 atoms): from 15 s (98 k-points, light settings) to 31 s (98 k-points, spin-polarised, light settings) on 4 vCPUs (AMD EPYC), summing to 6.8 min.", "r²SCAN single point, 5 runs: from 9 s (18 atoms, 338 k-points) to 24 s (18 atoms, 98 k-points, spin-polarised, light settings) on 16 vCPUs (AMD EPYC), summing to 80 s.", "r²SCAN relaxation (18 atoms, 121 k-points, 5 steps): 12 s on 16 vCPUs (AMD EPYC).", "r²SCAN single point with band energies (18 atoms, 169 k-points, bands at 94 k-points): 17 s on 16 vCPUs (AMD EPYC).", "r²SCAN single point with density of states (18 atoms, 64 k-points, 512-point k-mesh for the density of states): 10 s on 16 vCPUs (AMD EPYC).", "r²SCAN+SOC single point with density of states (18 atoms, 64 k-points, 512-point k-mesh for the density of states): 49 s on 16 vCPUs (AMD EPYC).", "Together these used 72 vCPU-minutes."]}}